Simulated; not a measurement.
{"formula": "RbKZn2Cl6", "space_group": "C2/c", "property": "electric field gradients and quadrupole couplings", "method": {"name": "r²SCAN+rVV10", "program": "dft", "known_error": "In our tests on 74 crystals, 83 quadrupole couplings of various elements lay typically 10% from the measured ones, and within 25% four times in five, though small ones can be far off."}, "notes": ["The gradients are for atoms at rest. Vzz is the tensor's principal value of largest size. A coupling is the size of eQVzz/h, for the isotope's tabulated quadrupole moment Q (Stone, IAEA, INDC(NDS)-0833, 2021). A site's number counts its element's sites in the structure's order.", "The remaining notes are on the crystal's structure and ground state.", "The gap of a halide in r²SCAN+rVV10 is typically 25 to 35% too narrow, by our tests."], "caution": "Some of these results are doubtful; see the notes after them.", "structure": {"cell": {"a": 10.196, "b": 13.789, "c": 9.423, "beta": 106.56}, "sites": [["Rb", "4e", 0, 0.0501, 0.25], ["K", "4e", 0, 0.5849, 0.25], ["Zn", "8f", 0.1636, 0.3472, 0.3929], ["Cl", "8f", 0.0525, 0.3727, 0.0973], ["Cl", "8f", 0.2139, 0.0157, 0.5796], ["Cl", "8f", 0.2459, 0.2934, 0.6644]], "relaxed_in": "r²SCAN+rVV10", "starting_structure": "a calculated one from the Alexandria database"}, "values": {"sites": {"Rb": {"Vzz_1e21_V_per_m2": 4.29, "asymmetry": 0.71, "isotope": "87Rb", "quadrupole_coupling_size_MHz": 13.8, "highest_NQR_line_MHz": 7.48}, "K": {"Vzz_1e21_V_per_m2": -0.93, "asymmetry": 0.93, "isotope": "39K", "quadrupole_coupling_size_MHz": 1.35, "highest_NQR_line_MHz": 0.767}, "Zn": {"Vzz_1e21_V_per_m2": 6.44, "asymmetry": 0.11, "isotope": "67Zn", "quadrupole_coupling_size_MHz": 19.0, "highest_NQR_line_MHz": 5.69}, "Cl1": {"Vzz_1e21_V_per_m2": 9.13, "asymmetry": 0.58, "Vzz_axis": "towards a neighbouring Zn", "isotope": "35Cl", "quadrupole_coupling_size_MHz": 18.0, "highest_NQR_line_MHz": 9.52}, "Cl2": {"Vzz_1e21_V_per_m2": 11.0, "asymmetry": 0.16, "Vzz_axis": "towards a neighbouring Zn", "isotope": "35Cl", "quadrupole_coupling_size_MHz": 21.7, "highest_NQR_line_MHz": 10.9}, "Cl3": {"Vzz_1e21_V_per_m2": 8.7, "asymmetry": 0.62, "Vzz_axis": "towards a neighbouring Zn", "isotope": "35Cl", "quadrupole_coupling_size_MHz": 17.2, "highest_NQR_line_MHz": 9.12}}}, "ground_state": {"method": "r²SCAN+rVV10", "program": "dft", "energy_above_hull_meV_per_atom": 46, "magnetic_order": "none"}, "notes_on_the_results": {"notes": ["By Löwdin's projections, Cl1's p orbital along the axis of Vzz holds 1.81 electrons, and the two across it 1.94 each on average; Cl2's p orbital along the axis of Vzz holds 1.81 electrons, and the two across it 1.96 each on average; Cl3's p orbital along the axis of Vzz holds 1.82 electrons, and the two across it 1.94 each on average. These counts move charge from anions to cations, so they compare only between sites with like neighbours, and to about 0.03 electron. In our tests an imbalance of under 0.2 electron followed the gradient poorly.", "Where the asymmetry is near 1, Vzz's sign and axis say little.", "The remaining notes are on the crystal's structure and ground state.", "The crystal's relaxation moved far from the starting structure."]}, "run_times": {"this_property": ["r²SCAN+rVV10 single point with electric field gradients (20 atoms, 64 k-points): 9 s on 16 vCPUs (AMD EPYC).", "r²SCAN+rVV10 single point (20 atoms, 64 k-points): 21 s on 16 vCPUs (Intel Xeon).", "Together these used 8.0 vCPU-minutes."]}}